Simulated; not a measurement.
{"formula": "Al2CO", "space_group": "I-42d", "property": "piezoelectric response", "method": {"name": "r²SCAN, from the Berry phases and stresses of strained cells, the Born charges and the vibrations at Γ, at 0 K", "program": "dft", "known_error": "In our tests of r²SCAN on three crystals like wurtzite, d₃₃ was 2 to 20% from the measured one, and a soft crystal's coefficients, or those whose electrons' and atoms' parts largely cancel, can be much further off."}, "notes": ["The coefficients are the independent ones of one domain, in Voigt's notation, with x along a and y in the plane of a and b. e is for a held strain, and d for a free crystal. Both change sign in the inverted crystal.", "The remaining notes are on the crystal's structure and ground state.", "The gap in r²SCAN is typically 20 to 30% too narrow, by our tests."], "caution": "Some of these results are doubtful; see the notes after them.", "values": {"largest_longitudinal_e_C_per_m2": 0.22, "largest_longitudinal_d_pC_per_N": 0.8, "largest_shear_d_pC_per_N": 1.5, "size_of_hydrostatic_d_pC_per_N": 0.0, "largest_longitudinal_g_mV_m_per_N": 8.3, "largest_thickness_coupling_k2_percent": 0.1, "largest_shear_thickness_coupling_k2_percent": 0.3, "largest_clamped_film_e31f_C_per_m2": 0.21, "largest_harvesting_figure_GPa": 0.44, "e_C_per_m2": {"e14": -0.21, "e36": -0.16}, "d_pC_per_N": {"d14": -1.5, "d36": -1.1}, "elastic_constants_GPa": {"C11": 214, "C12": 152, "C13": 124, "C33": 282, "C44": 134, "C66": 149}}, "structure": {"cell": {"a": 4.413, "c": 9.179}, "sites": [["Al", "8d", 0.2392, 0.25, 0.125], ["C", "4a", 0, 0, 0], ["O", "4b", 0, 0, 0.5]], "relaxed_in": "r²SCAN", "starting_structure": "a calculated one from the Alexandria database"}, "ground_state": {"method": "r²SCAN", "program": "dft", "energy_above_hull_meV_per_atom": 102, "magnetic_order": "none"}, "notes_on_the_results": {"notes": ["The longitudinal e is largest in size along (x, y, z) = (0.58, 0.58, 0.58), at −0.22 C/m². Of that, +0.72 comes from the electrons with the atoms held, and −0.94 from the atoms' shifts.", "A plate's most nearly longitudinal thickness vibration has a coupling k² of up to 0.1%, with the plate's normal along (x, y, z) = (0.58, 0.58, 0.57). Along it, the static permittivity with the cell held is 10.7, and the stiffness against stretching is 353 GPa. A shear thickness vibration's k² is up to 0.3%, with the normal along the lattice's [110]. Its motion is along (x, y, z) = (0.00, 0.00, 1.00), with an e of 0.21 C/m² in size and a stiffness at zero field of 134 GPa. The static permittivity along that normal is 10.9.", "In a film that its substrate holds in the plane, the transverse coefficient e₃₁,f, which is the charge on its faces for a stretch in the plane, is up to 0.21 C/m² in size, with the film's normal along a. With that normal, e₃₁,f is −0.21 C/m² for a stretch along (x, y, z) = (0.00, 0.71, 0.71), against +0.21 for one across that. Of the −0.21, +0.64 comes from the electrons with the atoms held, and −0.85 from the atoms' shifts, to which the vibration at 738 cm⁻¹ (87% C and 12% Al, by kinetic energy) gives −0.52. The harvesting figure e₃₁,f²/ε is up to 0.44 GPa, with the normal along a, where the film's relative permittivity is 10.9.", "In size, the largest longitudinal d is 0.8 pC/N, along (x, y, z) = (0.58, 0.58, 0.58). The largest voltage coefficient g of a plate with electrodes on its faces, which is d over the free crystal's permittivity, both along its normal, is 8.3 mV m/N, along (x, y, z) = (0.58, 0.58, 0.58). The largest shear coefficient of any cut is 1.5 pC/N in size, with the field along a, and the shear in the plane normal to the field. The crystal isn't polar, so an equal pressure on all sides gives no polarisation.", "The electrons' and the atoms' parts largely cancel, so e and the figures that follow from it are rough.", "The remaining notes are on the crystal's structure and ground state.", "Another structure of this formula, one from the Materials Project in space group Pna2_1, lies 20 meV per atom below the crystal."]}, "run_times": {"this_property": ["r²SCAN DFPT Γ-point phonons, permittivity and Born charges with their ground state (8 atoms, 144 k-points, further k-points of its own for the field's response): 8 s on 16 vCPUs (Intel Xeon).", "r²SCAN single point with Berry-phase polarisation, 5 runs (8 atoms, 6×6×6 k-mesh): 7 to 16 s each on 4 vCPUs (Intel Xeon), summing to 50 s.", "Together these used 5.5 vCPU-minutes."]}}